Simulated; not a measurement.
{"material": "amorphous Ge₄₁S₃₀Te₂₄Se₅", "family": "selector and phase-change alloys", "design": {"base": "Ge", "second": "Se", "second_percent": 5, "third": "S", "third_percent": 30, "fourth": "Te", "fourth_percent": 24}, "nominal_atomic_percent": {"Ge": 41.0, "S": 30.0, "Se": 5.0, "Te": 24.0}, "method": "One cell of this glass, which learned potentials quenched from the melt and DFT then relaxed. One cell's values scatter about the glass's. The melts were cooled under a load, which was chosen to bring six trial glasses near their measured densities. So fast a quench leaves more disorder than a real glass has, and the composition may really crystallise or unmix. VASP then calculated the cells in r²SCAN+rVV10 at one k-point, without spin. A cell counts as relaxed if no force is over 0.15 eV/Å. A learned potential proposes how the ions follow a strain or a field, and directions in which it slides are pinned. That can leave one cell's modulus a fifth too high. The moduli are Voigt's averages, an upper bound. Neighbours are counted within 0.4 Å of the sum of their covalent radii but not across four-membered rings, and their means are over the atoms. The mean bond length averages each kind of bond's median. The formation energy is from the elements' crystals and molecules, whose runs had their own cutoff and k-meshes, with no correction. The electrons' responses are plain r²SCAN's. The spectrum is of independent electrons on a finer mesh, with the empty bands raised by HSE06's shift. Tauc's line is fitted where α is 100,000 to 400,000 per cm. The index is at 1550 nm, from that spectrum alone. The index leaves out the defects' absorption, below the Tauc gap or under 0.25 eV in r²SCAN. A nearly gapless cell's index can be a fifth from the others'.", "check_against_measurements": {"summary": "Against measurements on chalcogenide films and glasses, this method's mean error, and its root-mean-square error in a change, were: density 3% low and 4% (32 cases, and 1 with no value); Young's modulus 14% low and 20% (32 cases); index 7% high and 11% (18 cases); dielectric constant κ 4% high and 24% (8 cases, and 2 with no value); Tauc gap 22% low and 29% (27 cases). Over amorphous materials of all sorts, they were 1% high and 2% for 50 bond lengths, and 1% high and 13% for 53 coordination numbers. Between like materials the Tauc gap did no better than predicting no change. There were too few cases to judge dielectric constant κ. No formation energy or thermal conductivity was compared.", "properties": {"density": {"bar": "met", "least_change_taken_as_resolved": "10%"}, "Young's modulus": {"bar": "missed, with an error in a change of 20%, against a bar of 13% and 44% for predicting no change", "least_change_taken_as_resolved": "22%"}, "refractive index": {"bar": "missed, with an error in a change of 11%, against a bar of 3.5% and 22% for predicting no change", "least_change_taken_as_resolved": "13%"}, "mean bond length": {"bar": "missed, with an error in a change of 2.7% among films, against a bar of 2% and 22% for predicting no change", "least_change_taken_as_resolved": "4%"}, "mean coordination number": {"bar": "missed, with an error in a change of 13% (15% among films), against a bar of 10% and 69% for predicting no change", "least_change_taken_as_resolved": "17%"}}, "failed": {"Tauc gap, between like materials": "an error in a change of 29%, against a bar of 9% and 24% for predicting no change"}}, "atoms_in_the_cell": {"Ge": 41, "S": 30, "Se": 5, "Te": 24}, "density_g_per_cm3": 4.333, "youngs_modulus_gpa": 25.292, "mean_coordination": 2.8, "mean_bond_length_angstrom": 2.456, "formation_energy_ev_per_atom": -0.117, "static_dielectric_constant": 15.668, "refractive_index": 3.199, "tauc_gap_ev": 0.92, "bulk_modulus_gpa": 18.801, "shear_modulus_gpa": 9.912, "electronic_dielectric_constant": 9.32, "hse06_gap_between_levels_at_gamma_ev": 1.153, "failures": [], "structure_from_the_learned_potential": {"cubic_cell_side_angstrom": 14.13, "positions_angstrom": {"Ge": [[7.674, 0.984, 3.516], [7.574, 8.85, 5.141], [3.101, 3.034, 5.966], [5.694, 3.694, 2.209], [1.819, 0.626, 12.828], [7.127, 4.536, 0.043], [4.112, 1.068, 8.106], [0.224, 6.193, 10.902], [2.183, 3.376, 1.313], [1.624, 10.085, 4.271], [4.068, 6.626, 11.647], [9.234, 10.737, 7.604], [9.482, 4.533, 9.534], [13.963, 13.137, 12.464], [2.113, 9.295, 10.235], [10.2, 10.941, 4.064], [10.31, 11.998, 0.478], [10.157, 3.506, 5.519], [9.745, 3.308, 2.212], [12.678, 5.535, 9.083], [0.42, 2.161, 8.146], [1.285, 11.528, 0.956], [2.609, 4.521, 13.216], [7.823, 12.433, 0.307], [4.613, 9.258, 7.04], [10.166, 8.089, 0.261], [4.893, 7.698, 3.296], [7.209, 2.137, 6.831], [1.012, 13.361, 3.99], [7.8, 8.159, 13.558], [9.467, 6.574, 2.4], [13.178, 3.027, 13.335], [9.058, 1.486, 11.544], [6.683, 13.321, 8.811], [5.701, 8.321, 10.75], [13.081, 10.921, 9.077], [5.091, 10.721, 11.379], [3.966, 0.42, 2.651], [12.782, 4.774, 2.564], [13.526, 10.634, 5.363], [13.798, 4.289, 5.931]], "S": [[9.085, 1.232, 5.26], [4.527, 4.45, 11.977], [5.915, 2.278, 4.084], [9.557, 4.819, 0.597], [4.689, 3.182, 7.818], [2.492, 6.787, 13.238], [10.956, 10.113, 13.653], [0.446, 4.779, 3.916], [6.434, 6.713, 0.498], [13.962, 12.547, 2.28], [6.603, 6.933, 4.751], [5.992, 10.369, 5.606], [3.041, 9.916, 12.154], [1.458, 4.298, 7.307], [2.164, 0.899, 7.025], [0.059, 11.078, 13.308], [11.841, 2.714, 2.627], [7.756, 7.726, 11.359], [10.659, 12.594, 2.643], [8.735, 4.389, 3.848], [9.543, 12.13, 5.871], [4.285, 2.186, 1.017], [11.93, 9.567, 4.221], [11.599, 6.433, 3.342], [2.774, 12.019, 4.434], [0.657, 1.711, 0.404], [8.597, 9.593, 3.261], [13.625, 9.606, 7.345], [8.61, 1.545, 1.558], [13.168, 2.192, 6.218]], "Se": [[9.248, 8.523, 6.808], [13.66, 5.229, 0.429], [1.786, 1.385, 3.585], [7.229, 11.02, 8.979], [12.358, 5.98, 6.724]], "Te": [[10.597, 11.215, 9.699], [3.257, 10.941, 8.504], [5.531, 13.66, 6.513], [4.788, 0.091, 10.423], [13.686, 9.079, 10.773], [13.255, 13.163, 5.75], [6.24, 10.295, 14.016], [8.77, 0.703, 8.855], [6.968, 0.074, 12.719], [10.533, 6.998, 9.832], [11.459, 13.864, 13.182], [8.348, 4.746, 7.195], [7.693, 3.879, 11.25], [11.643, 3.133, 9.685], [6.801, 12.79, 2.742], [3.295, 13.018, 0.294], [11.424, 6.628, 12.479], [5.871, 7.377, 8.304], [2.459, 6.755, 9.46], [1.749, 9.15, 1.873], [0.196, 13.085, 9.806], [0.95, 3.567, 11.349], [2.875, 8.065, 5.445], [3.833, 5.235, 3.268]]}}, "structure_relaxed_by_dft": {"cubic_cell_side_angstrom": 14.152, "positions_angstrom": {"Ge": [[7.662, 0.928, 3.5], [7.561, 8.86, 5.237], [3.205, 3.028, 5.821], [5.744, 3.692, 2.282], [1.792, 0.684, 12.963], [7.144, 4.405, 13.996], [4.165, 1.108, 8.067], [0.287, 6.171, 10.997], [2.182, 3.312, 1.423], [1.563, 10.112, 4.335], [4.2, 6.47, 11.747], [9.252, 10.793, 7.674], [9.529, 4.63, 9.488], [13.993, 13.176, 12.541], [2.112, 9.214, 10.332], [10.173, 10.953, 4.115], [10.285, 12.006, 0.461], [10.184, 3.543, 5.429], [9.671, 3.35, 2.152], [12.812, 5.56, 9.079], [0.545, 2.323, 8.064], [1.301, 11.545, 1.006], [2.605, 4.376, 13.278], [7.818, 12.424, 0.241], [4.582, 9.247, 7.103], [10.197, 8.1, 0.187], [4.835, 7.72, 3.418], [7.307, 2.061, 6.837], [1.04, 13.398, 4.085], [7.878, 8.114, 13.394], [9.339, 6.627, 2.294], [13.106, 3.057, 13.401], [9.022, 1.59, 11.614], [6.771, 13.394, 8.901], [5.706, 8.272, 10.709], [13.204, 10.964, 9.176], [5.02, 10.68, 11.339], [4.036, 0.407, 2.688], [12.68, 4.875, 2.512], [13.518, 10.71, 5.433], [13.885, 4.413, 5.845]], "S": [[9.123, 1.23, 5.218], [4.485, 4.235, 11.963], [5.873, 2.167, 4.122], [9.536, 4.821, 0.491], [4.739, 3.222, 7.751], [2.612, 6.652, 13.332], [10.924, 10.139, 13.582], [0.375, 4.923, 3.775], [6.391, 6.608, 0.051], [14.021, 12.545, 2.381], [6.578, 6.94, 4.83], [5.971, 10.388, 5.7], [3.033, 9.827, 12.257], [1.604, 4.411, 7.105], [2.188, 0.886, 7.029], [0.008, 11.115, 13.412], [11.781, 2.795, 2.591], [7.874, 7.945, 11.168], [10.655, 12.572, 2.649], [8.661, 4.395, 3.818], [9.466, 12.165, 5.906], [4.3, 2.169, 1.058], [11.897, 9.577, 4.38], [11.451, 6.495, 3.311], [2.771, 12.004, 4.55], [0.551, 1.736, 0.494], [8.599, 9.541, 3.334], [13.741, 9.679, 7.423], [8.573, 1.542, 1.536], [13.254, 2.325, 6.163]], "Se": [[9.215, 8.558, 6.935], [13.632, 5.294, 0.405], [1.832, 1.392, 3.638], [7.313, 11.093, 9.16], [12.485, 6.094, 6.735]], "Te": [[10.695, 11.33, 9.715], [3.264, 10.94, 8.623], [5.648, 13.662, 6.566], [4.8, 0.182, 10.428], [13.673, 9.019, 10.858], [13.208, 13.239, 5.773], [6.309, 10.236, 13.99], [8.923, 0.753, 8.9], [6.935, 0.127, 12.767], [10.667, 7.048, 9.799], [11.449, 13.892, 13.189], [8.364, 4.724, 7.161], [7.608, 3.962, 11.132], [11.658, 3.171, 9.553], [6.786, 12.745, 2.684], [3.283, 13.036, 0.273], [11.485, 6.591, 12.482], [5.795, 7.276, 8.272], [2.506, 6.696, 9.534], [1.682, 9.148, 1.932], [0.361, 13.098, 9.919], [0.849, 3.526, 11.409], [2.812, 8.072, 5.517], [3.844, 5.202, 3.439]]}}, "run_times": ["melt and quench on a learned NEP in LAMMPS, and an anneal on PET-MAD-S 1.6, 6 runs (100 atoms): 1,026 to 1,869 s each on 4 vCPUs (AMD EPYC).", "r²SCAN+rVV10 relaxation in VASP, 6 runs (100 atoms): 342 to 1,278 s each on 16 vCPUs (AMD EPYC, Intel Xeon).", "r²SCAN response to a field in VASP, 4 runs (100 atoms): 1,007 to 3,264 s each on 16 vCPUs (AMD EPYC, Intel Xeon).", "r²SCAN+rVV10 force constants in VASP, 4 runs (100 atoms): 396 to 720 s each on 16 vCPUs (AMD EPYC, Intel Xeon).", "r²SCAN+rVV10 elastic constants in VASP, 6 runs (100 atoms): 601 to 1,367 s each on 16 vCPUs (AMD EPYC, Intel Xeon).", "HSE06 levels in VASP, 4 runs (100 atoms): 120 to 272 s each on 16 vCPUs (AMD EPYC, Intel Xeon).", "r²SCAN optical spectrum in VASP, 4 runs (100 atoms): 350 to 731 s each on 16 vCPUs (AMD EPYC, Intel Xeon)."]}